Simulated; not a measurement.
{"formula": "Ba2CaPd9", "space_group": "R-3m", "property": "orbital make-up of the electronic states", "method": {"name": "r²SCAN, with Löwdin's projections of the states", "program": "our DFT code", "known_error": "In our tests on 61 crystals, our DFT code and VASP agreed within 0.05 eV on a centre and 1 point on a share nine times in ten, but another choice of orbitals often changes a share by 10 to 60% of itself, and typically moves a centre by 0.1 eV, or by 0.3 for an early metal's d and 0.7 for a metal's p."}, "notes": ["Our DFT code projects the states on free atoms' orbitals, made orthogonal by Löwdin's method, and our own script averages over energy, so counts and shares are approximate.", "A shell's centre is the mean energy of the middle 80% of its filled states, over all its element's atoms, and its marks are the means around their 10% and 90% points. Its count includes its share of the bonds, so a formally empty shell has one too.", "Energies are from the Fermi level, and states are counted down to −12 eV, or −17 for Ba 5p. A shell may have gaps between its marks, so its centre is a mean and needn't be a level. Weight in a distant band can pull a mark far out, and the centre too.", "Densities of states are of both spins, and are converged to about 5%, except beside narrow peaks and in dips. Those at the Fermi level are averaged over about 0.1 eV, so beside a steep edge they take in its tail.", "The rest of the states lies in shells that aren't named, such as most elements' outer s, or in no orbital, as between the atoms. Most metals' empty p shells aren't projected on, so their neighbours' counts and shares take in part of that weight.", "The empty d shells of Ba and Ca are projected on for the shares, and not for the counts.", "The d shells of Ba and Ca are wide enough to take in part of the neighbours' states, so their weight at the Fermi level can be too high.", "These states are calculated without spin–orbit coupling, which would split Ba 5p."], "caution": "The crystal's structure or ground state is in some doubt; see the notes after the results.", "structure": {"cell": {"a": 5.463, "c": 27.494}, "sites": [["Ba", "6c", 0, 0, 0.139], ["Ca", "3a", 0, 0, 0], ["Pd", "3b", 0, 0, 0.5], ["Pd", "6c", 0, 0, 0.3327], ["Pd", "18h", 0.1666, 0.8334, 0.2529]], "relaxed_in": "r²SCAN", "starting_structure": "a calculated one from the Alexandria database"}, "values": {"filled_shells": {"Ba 5p": {"electrons_per_atom": 5.9, "centre_eV": -13.2, "lower_mark_eV": -13.8, "upper_mark_eV": -11.7}, "Pd 4d": {"electrons_per_atom": 9.5, "centre_eV": -2.36, "lower_mark_eV": -3.9, "upper_mark_eV": -0.8}}, "states_at_the_fermi_level_per_eV_per_atom": 0.82, "mean_states_per_eV_per_atom_in_ranges_from_the_fermi_level": {"−1.5 to 0 eV": 1.46, "−0.3 to 0 eV": 0.86, "0 to 0.3 eV": 0.44, "0 to 1.5 eV": 0.32}, "shares_at_the_fermi_level_percent": {"Pd 4d": 89, "Ba 5d": 3, "Ca 3d": 1, "the rest": 7}, "states_at_the_fermi_level_per_eV_per_atom_of_its_element": {"Ba 5d": 0.14, "Ca 3d": 0.11, "Pd 4d": 0.97}}, "ground_state": {"method": "r²SCAN", "program": "our DFT code", "energy_above_hull_meV_per_atom": 44, "magnetic_order": "ferromagnetic", "kind_of_order_is_decided_in_this_method": false}, "notes_on_the_results": {"notes": ["Within 1.5 eV of the Fermi level the density of states, per eV and atom and averaged over about 0.1 eV, is highest (2.78) at the lower end of that range. Within 1.5 eV of the Fermi level it is lowest (0.19) at +0.95 eV.", "The remaining notes are on the crystal's structure and ground state.", "The magnetic order is undecided, since the lowest states are too close to rank with confidence. DFT often gives a metal weak moments that the real one lacks, so this one's may not be real."]}, "run_times": {"this_property": ["Our DFT code, r²SCAN single point with density of states, 4 runs (12 atoms, 14×14×14 k-mesh for the density of states, spin-polarised): from 1.7 min (8×8×8 k-mesh) to 5.0 min (12×12×12 k-mesh) on 16 vCPUs, summing to 11 min.", "Of these, the runs added for the analysis of the shells (methods run: r²SCAN) used 1.9 vCPU-hours.", "Of these, the runs added for the analysis of the Fermi level (methods run: r²SCAN) used 59 vCPU-minutes.", "A calculation may also rest on runs that weren't added for it."]}}